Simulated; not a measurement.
{"formula": "KCoF3", "space_group": "Pm-3m", "property": "altermagnetism and spin splitting", "method": {"name": "r²SCAN+U (U = 2.3 eV on Co)", "program": "dft", "known_error": "Its classing of a given order agreed with a second analysis for all 137 antiferromagnets in our tests, so it is as sure as the calculated order and structure."}, "notes": ["In the calculated order, spins are opposed in all of the Co–Co pairs at 4.06 Å and in none at 5.75 Å. The real crystal's pattern can be another.", "The remaining notes are on the crystal's structure and ground state.", "In our tests on five chlorides and bromides, the gap in r²SCAN with a U was up to 1.5 eV too narrow. We have tested no fluoride, whose gap may be several eV too narrow.", "r²SCAN+U can choose the wrong magnetic order, or give one to a crystal that really has none."], "structure": {"cell": {"a": 4.064}, "sites": [["K", "1a", 0, 0, 0], ["Co", "1b", 0.5, 0.5, 0.5], ["F", "3c", 0, 0.5, 0.5]], "relaxed_in": "r²SCAN+U (U = 2.3 eV on Co)", "starting_structure": "a measured one from the Crystallography Open Database"}, "values": {"is_altermagnet": false, "largest_spin_moment_within_a_sphere_μB": 2.63}, "measured": ["Measured: ordered moment 3.33 μB (powder, for Co, neutron diffraction).", "Measured: ordered moment 3.3 μB (perovskite, for Co)."], "ground_state": {"method": "r²SCAN+U", "program": "dft", "energy_above_hull_meV_per_atom": 0, "magnetic_order": "antiferromagnetic"}, "notes_on_the_results": {"notes": ["It isn't an altermagnet, since a translation takes one spin's atoms to the other's, which makes the two spins' bands the same at every k-point. None of the orders that were searched is one."]}}